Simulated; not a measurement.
{"formula": "Sr2WO5", "space_group": "Pnma", "property": "relaxed structure and formation energy", "method": {"name": "r²SCAN", "program": "dft", "known_error": "On oxides and halides in our tests, it missed measured formation enthalpies by 0.07 eV per atom and volumes by 1% on average. Its competing phases and elements may have used one too. Put on one zero, their energies agreed within 0.13 meV per atom in nine of ten, but about one magnetic run in fifty ended in another state."}, "notes": ["A learned potential took the relaxation's first steps, and DFT finished it. No distortion of lower symmetry was looked for, except any that an order of spins or orbitals brings, so the crystal may be unstable against one.", "The values with spin–orbit coupling rest on a further run, with no atom moved. All the others leave it out.", "The hull is built from a list of measured and predicted phases of these elements, in the same method. Most of those were relaxed by a learned potential and then loosely by DFT, which in a few left the potential's cell as it was.", "In our tests the cohesive energies of 22 transition metals missed by 0.4 eV per atom on average, and a compound carries its elements' errors in proportion.", "A label such as Sr1 counts that element's sites, in the structure's order.", "The formation energy is relative to fcc Sr (ferromagnetic in r²SCAN, unlike the real metal; the moments lower that metal by about 8 meV per Sr atom), bcc W and O₂ molecules.", "A real form can lie above another if it is made at high pressure or temperature. DFT can also misrank two forms, as r²SCAN puts rutile above anatase, and hcp Co above bcc.", "In a wide-gap oxide of Ti, V, Nb, Ta, Mo or W, the gap in r²SCAN is typically 0 to 15% below the measured edge of absorption, by our tests."], "structure": {"cell": {"a": 7.21, "b": 5.548, "c": 10.946}, "sites": [["Sr", "4c", 0.021, 0.25, 0.2166], ["Sr", "4c", 0.3173, 0.25, 0.9149], ["W", "4c", 0.3124, 0.25, 0.5644], ["O", "4a", 0, 0, 0], ["O", "4c", 0.227, 0.25, 0.3955], ["O", "4c", 0.4594, 0.25, 0.7042], ["O", "8d", 0.1605, 0.002, 0.61]], "relaxed_in": "r²SCAN", "before_relaxation": {"source": "a calculated one from the Materials Project", "space_group": "Pnma", "cell": {"a": 7.22, "b": 5.552, "c": 10.979}, "sites": [["Sr", "4c", 0.0197, 0.25, 0.2175], ["Sr", "4c", 0.3203, 0.25, 0.9153], ["W", "4c", 0.3135, 0.25, 0.5643], ["O", "4a", 0, 0, 0], ["O", "4c", 0.226, 0.25, 0.3958], ["O", "4c", 0.4605, 0.25, 0.7046], ["O", "8d", 0.1604, 0.0015, 0.6104]]}}, "values": {"formation_energy_eV_per_atom": -2.957, "energy_above_hull_meV_per_atom": 13, "cohesive_energy_eV_per_atom": 6.18, "band_gap_eV": 3.34, "gap_is_direct": false, "least_direct_gap_eV": 3.36, "density_g_per_cm3": 6.66, "volume_Å3_per_atom": 13.68, "magnetic_order": "none", "formation_energy_with_spin_orbit_eV_per_atom": -2.95, "band_gap_with_spin_orbit_eV": 3.3, "least_direct_gap_with_spin_orbit_eV": 3.32, "dimensions_of_bonding": 3, "is_polar": false, "nearest_neighbours_Å": {"W–O": 1.83, "Sr–O": 2.45}, "neighbours": {"Sr1": "10 O at 2.45 to 2.93 Å", "Sr2": "10 O at 2.52 to 2.89 Å", "W": "6 O at 1.83 to 2.06 Å [WO₆ octahedron, uneven bonds, angles 83 to 98°]", "O1": "2 W at 2.06 Å (180° apart) and 4 Sr (2 at 2.75 and 2 at 2.83 Å)", "O2": "1 W at 1.95 Å and 4 Sr (1 at 2.45, 1 at 2.46 and 2 at 2.80 Å)", "O3 and O4": "1 W at 1.83 to 1.86 Å and 4 Sr at 2.52 to 2.93 Å"}, "shortest_distances_of_other_pairs_Å": {"Sr–W": 3.35, "Sr–Sr": 3.68}, "lowest_mixture_of_other_formulas": [{"formula": "Sr7W4O19", "space_group": "C2/m", "share_of_atoms": 0.75, "formation_energy_eV_per_atom": -2.95, "structure_is_from": "the Materials Project"}, {"formula": "Sr3WO6", "space_group": "Cc", "share_of_atoms": 0.25, "formation_energy_eV_per_atom": -2.993, "structure_is_from": "the Materials Project"}], "energy_above_that_mixture_meV_per_atom": 4}, "measured": ["Measured on Sr2WO5 (Pna21): band gap 4.0 eV (powder, UV-vis diffuse reflectance)."], "notes_on_the_results": {"notes": ["Through its 10 O, Sr1 shares faces with 7 Sr and 3 W, an edge with 1 Sr, and corners with 6 Sr and 3 W. Through its 10 O, Sr2 shares faces with 5 Sr and 3 W, edges with 3 Sr and 1 W, and corners with 8 Sr and 1 W. Through its 6 O, W shares faces with 6 Sr, an edge with 1 Sr, and corners with 4 Sr and 2 W (W–O–W 180°).", "The crystal lies 13 meV per atom above another structure of this formula, one from our own calculations in space group C2/m. That structure has a formation energy of −2.970 eV per atom and 13.5 Å³ per atom, and is listed with 16 atoms in its primitive cell. On its own mesh of k-points, that structure's gap is 3.1 eV in r²SCAN.", "The relaxed crystal is itself among the listed phases, one from the Materials Project, and the Materials Project or the COD lists a sample in its space group.", "No moments survive from a start with parallel spins.", "The band gap is indirect, from the zone-boundary point k = (0.5, 0, 0.5) to Γ. The least direct gap lies at the zone-boundary point k = (0.5, 0, 0.5). Here k is in the reciprocal axes of the conventional cell."]}, "run_times": {"relaxation_and_ground_state": ["The learned potential PET-MAD, first guess at the structure, which DFT may not use (32 atoms): 20 s on 4 vCPUs (Intel Xeon).", "r²SCAN single point, 2 runs (32 atoms): 11 s (18 k-points) and 22 s (24 k-points, spin-polarised) on 4 vCPUs (AMD EPYC).", "r²SCAN single point (32 atoms, 96 k-points): 15 s on 16 vCPUs (AMD EPYC).", "r²SCAN relaxation (32 atoms, 24 k-points, 6 steps): 11 s on 16 vCPUs (AMD EPYC).", "r²SCAN single point with band energies, 2 runs (32 atoms, 24 k-points): 9 s (bands at 24 k-points) and 30 s (bands at 58 k-points) on 16 vCPUs.", "r²SCAN+SOC single point with band energies (32 atoms, 18 k-points, bands at 11 k-points): 22 s on 16 vCPUs (AMD EPYC).", "Together these used 27 vCPU-minutes."]}}